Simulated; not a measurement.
{"formula": "HfNb5", "space_group": "Cmmm", "property": "plasma frequency and Fermi velocity", "method": {"name": "r²SCAN", "program": "The DFT code and BoltzTraP2 26.3.1", "known_error": "In our tests on 28 metals, its plasma frequencies missed the measured ones by 13% in the median and were mostly too high, most of all in the magnets Fe and FeSn, at 1.7 and 2.6 times the measured."}, "notes": ["BoltzTraP2 interpolated the bands from 5628 irreducible k-points. The sums over the Fermi surface are at 300 K, without spin–orbit coupling. The plasma frequency is Drude's, unscreened. All electrons are taken to have one mean free path λ, which isn't calculated. Correlations that make electrons heavier are left out."], "structure": {"cell": {"a": 4.791, "b": 13.97, "c": 3.348}, "sites": [["Hf", "2a", 0, 0, 0], ["Nb", "2c", 0.5, 0, 0.5], ["Nb", "4i", 0, 0.3362, 0], ["Nb", "4j", 0, 0.1769, 0.5]], "relaxed_in": "r²SCAN", "starting_structure": "a calculated one from the Alexandria database"}, "values": {"plasma_frequency_eV": 6.21, "rms_fermi_velocity_1e5_m_per_s": 4.55, "resistivity_times_mean_free_path_1e-16_ohm_m2": 6.32, "lowest_plasma_frequency_eV": 5.72, "highest_plasma_frequency_eV": 7.0, "resistivity_times_mean_free_path_along_best_axis_1e-16_ohm_m2": 4.92, "resistivity_times_mean_free_path_along_worst_axis_1e-16_ohm_m2": 7.42}, "ground_state": {"method": "r²SCAN", "program": "dft", "energy_above_hull_meV_per_atom": 40, "magnetic_order": "none"}, "notes_on_the_results": {"notes": ["The plasma frequency is 7.00 eV along c, 5.84 along b and 5.72 along a, with a root mean square of 6.21. On their own k-mesh, these sums have 1.33 states per eV and atom at the Fermi level.", "The resistivity times λ is 4.92 × 10⁻¹⁶ Ω m² along c, 7.33 along a and 7.42 along b, with a harmonic mean of 6.32."]}, "run_times": {"this_property": ["r²SCAN single point with band energies (6 atoms, 384 k-points, bands at 126 k-points): 15 s on 4 vCPUs (AMD EPYC).", "r²SCAN single point with band energies, 11 runs (6 atoms, 384 k-points): from 6 s (bands at 312 k-points) to 19 s (bands at 1,876 k-points) on 16 vCPUs (AMD EPYC), summing to 2.1 min.", "BoltzTraP2, band interpolation and Boltzmann transport, 4 runs (6 atoms, 8 bands): from 6 s (126 irreducible k-points) to 29 s (2,106 irreducible k-points) on 4 vCPUs (AMD EPYC), summing to 56 s.", "BoltzTraP2, band interpolation and Boltzmann transport (6 atoms, 8 bands, 5,628 irreducible k-points): 1.8 min on 32 vCPUs (AMD EPYC).", "Together these used 96 vCPU-minutes."]}}